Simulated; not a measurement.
{"formula": "V3WMo", "space_group": "C2/m", "property": "plasma frequency and Fermi velocity", "method": {"name": "r²SCAN", "program": "The DFT code and BoltzTraP2 26.3.1", "known_error": "In our tests on 28 metals, its plasma frequencies missed the measured ones by 13% in the median and were mostly too high, most of all in the magnets Fe and FeSn, at 1.7 and 2.6 times the measured."}, "notes": ["BoltzTraP2 interpolated the bands from 8251 irreducible k-points. The sums over the Fermi surface are at 300 K, without spin–orbit coupling. The plasma frequency is Drude's, unscreened. All electrons are taken to have one mean free path λ, which isn't calculated. Correlations that make electrons heavier are left out."], "values": {"plasma_frequency_eV": 5.35, "rms_fermi_velocity_1e5_m_per_s": 3.86, "resistivity_times_mean_free_path_1e-16_ohm_m2": 7.42, "lowest_plasma_frequency_eV": 5.03, "highest_plasma_frequency_eV": 5.72, "resistivity_times_mean_free_path_along_best_axis_1e-16_ohm_m2": 6.71, "resistivity_times_mean_free_path_along_worst_axis_1e-16_ohm_m2": 7.98}, "structure": {"cell": {"a": 12.52, "b": 4.295, "c": 5.325, "beta": 98.29}, "sites": [["V", "4i", 0.0017, 0, 0.2468], ["V", "4i", 0.1986, 0, 0.6474], ["V", "4i", 0.3998, 0, 0.0483], ["W", "4i", 0.1988, 0, 0.1456], ["Mo", "4i", 0.4013, 0, 0.5493]], "relaxed_in": "r²SCAN", "starting_structure": "a calculated one from the Alexandria database"}, "ground_state": {"method": "r²SCAN", "program": "dft", "energy_above_hull_meV_per_atom": 10, "magnetic_order": "none"}, "notes_on_the_results": {"notes": ["The plasma frequency is 5.72 eV at 3° from c, 5.29 at 3° from the normal to the bc plane and 5.03 along b, with a root mean square of 5.35. On their own k-mesh, these sums have 1.04 states per eV and atom at the Fermi level.", "The resistivity times λ is 6.71 × 10⁻¹⁶ Ω m² at 11° from c, 7.69 at 11° from the normal to the bc plane and 7.98 along b, with a harmonic mean of 7.42."]}, "run_times": {"this_property": ["r²SCAN single point with band energies, 17 runs (10 atoms, 360 k-points): from 11 s (bands at 320 k-points) to 37 s (bands at 1,179 k-points) on 16 vCPUs (AMD EPYC), summing to 7.0 min.", "BoltzTraP2, band interpolation and Boltzmann transport, 4 runs (10 atoms, 10 bands): from 8 s (164 irreducible k-points) to 69 s (2,974 irreducible k-points) on 4 vCPUs (AMD EPYC), summing to 1.7 min.", "BoltzTraP2, band interpolation and Boltzmann transport (10 atoms, 10 bands, 8,251 irreducible k-points): 3.2 min on 32 vCPUs (Intel Xeon).", "Together these used 3.7 vCPU-hours."]}}